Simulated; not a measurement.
{"formula": "C8H10Br2N6Zn", "space_group": "P-1", "property": "relaxed structure and formation energy", "method": {"name": "r²SCAN+rVV10", "program": "dft", "known_error": "On molecular and organic crystals with hydrogen in our tests, none with a Hubbard U, it put 14 formation energies 0.1 eV per atom below their measured enthalpies, and made volumes 5% too small, on average. Its competing phases and elements may have used any of our builds. Put on one zero, their energies agreed within 0.13 meV per atom in nine of ten, but about one magnetic run in fifty ended in another state."}, "notes": ["The hull is built from a list of measured and predicted phases of these elements, in the same method. Most of those were relaxed by a learned potential and then loosely by DFT, which in a few left the potential's cell as it was.", "The formation energy leaves out zero-point energy, which matters with so much hydrogen, and in our tests those of compounds rich in N–H bonds lay 0.06 to 0.19 eV per atom below their measured enthalpies.", "The cohesive energy is relative to free atoms, and not to free molecules.", "An organic compound can lie far above the hull and still keep, since its bonds change only over high barriers.", "The groups are judged by their atoms' distances, and leave out bonds to metals.", "A label such as C1 counts that element's sites, in the structure's order.", "The formation energy is relative to hcp Zn, graphite, N₂ molecules, H₂ molecules and solid Br₂.", "Our list of phases has no other structure of this formula, so none was compared.", "In a crystal of molecules, the gap in r²SCAN+rVV10 was typically 35 to 45% narrower than by G₀W₀ in our tests."], "structure": {"cell": {"a": 6.566, "b": 7.246, "c": 15.152, "alpha": 79.89, "beta": 83.37, "gamma": 62.41}, "sites": [["Zn", "2i", 0.2322, 0.4236, 0.2552], ["C", "2i", 0.0049, 0.7325, 0.5901], ["C", "2i", 0.0347, 0.7479, 0.9814], ["C", "2i", 0.0968, 0.5844, 0.8532], ["C", "2i", 0.1634, 0.3709, 0.6256], ["C", "2i", 0.1899, 0.6177, 0.922], ["C", "2i", 0.2663, 0.5283, 0.4909], ["C", "2i", 0.2709, 0.2023, 0.0957], ["C", "2i", 0.2994, 0.3448, 0.5481], ["N", "2i", 0.0125, 0.5615, 0.6467], ["N", "2i", 0.1326, 0.0756, 0.3895], ["N", "2i", 0.1263, 0.7184, 0.5113], ["N", "2i", 0.131, 0.329, 0.1566], ["N", "2i", 0.1913, 0.1631, 0.0266], ["N", "2i", 0.4979, 0.1152, 0.103], ["H", "2i", 0.1252, -0.0503, 0.4305], ["H", "2i", 0.0938, 0.7814, 0.0381], ["H", "2i", 0.2072, 0.0545, 0.3277], ["H", "2i", 0.1669, 0.2373, 0.6721], ["H", "2i", 0.2057, 0.4853, 0.8037], ["H", "2i", 0.374, 0.5455, 0.9286], ["H", "2i", 0.3567, 0.5213, 0.4258], ["H", "2i", 0.4182, 0.1904, 0.5314], ["H", "2i", 0.3964, 0.9848, 0.9412], ["H", "2i", 0.4357, 0.8763, 0.8415], ["Br", "2i", 0.2088, 0.7627, 0.2093], ["Br", "2i", 0.4007, 0.8117, 0.6892]], "relaxed_in": "r²SCAN+rVV10", "before_relaxation": {"source": "a measured one from the Crystallography Open Database", "space_group": "P-1", "cell": {"a": 6.791, "b": 7.22, "c": 15.512, "alpha": 81.06, "beta": 83.82, "gamma": 63.13}, "sites": [["Zn", "2i", 0.2246, 0.4197, 0.2565], ["C", "2i", 0.0098, 0.7304, 0.5926], ["C", "2i", 0.0153, 0.7563, 0.9806], ["C", "2i", 0.0852, 0.6045, 0.8514], ["C", "2i", 0.1607, 0.3728, 0.6263], ["C", "2i", 0.1718, 0.6365, 0.9201], ["C", "2i", 0.2637, 0.5225, 0.4972], ["C", "2i", 0.2693, 0.1954, 0.0989], ["C", "2i", 0.2909, 0.347, 0.5512], ["N", "2i", 0.0134, 0.564, 0.647], ["N", "2i", 0.1223, 0.0761, 0.3887], ["N", "2i", 0.1293, 0.7152, 0.5156], ["N", "2i", 0.1338, 0.3141, 0.1588], ["N", "2i", 0.1963, 0.16, 0.0279], ["N", "2i", 0.4858, 0.1121, 0.1065], ["H", "2i", 0.0449, 0.0026, 0.395], ["H", "2i", 0.0664, 0.777, 0.0298], ["H", "2i", 0.1646, 0.0802, 0.3421], ["H", "2i", 0.1738, 0.2551, 0.6643], ["H", "2i", 0.1815, 0.5233, 0.8099], ["H", "2i", 0.3231, 0.5829, 0.9263], ["H", "2i", 0.3439, 0.5075, 0.4441], ["H", "2i", 0.3932, 0.2152, 0.5378], ["H", "2i", 0.4494, 0.8403, 0.9393], ["H", "2i", 0.4899, 0.8865, 0.8476], ["Br", "2i", 0.1918, 0.7574, 0.208], ["Br", "2i", 0.4244, 0.8076, 0.6886]]}}, "values": {"formation_energy_eV_per_atom": -0.2, "energy_above_hull_meV_per_atom": 152, "cohesive_energy_eV_per_atom": 4.59, "band_gap_eV": 2.97, "gap_is_direct": false, "least_direct_gap_eV": 2.99, "density_g_per_cm3": 2.2, "volume_Å3_per_atom": 11.64, "magnetic_order": "none", "covalent_groups_of_non_metals_per_formula_unit": {"C4H5N3": 2}, "dimensions_of_bonding": 0, "is_polar": false, "nearest_neighbours_Å": {"N–H": 1.01, "C–H": 1.08, "C–N": 1.32, "Zn–N": 2.04, "Zn–Br": 2.36}, "neighbours": {"Zn": "2 N at 2.04 Å (101° apart) and 2 Br at 2.36 and 2.37 Å [ZnN₂Br₂ tetrahedron, angles 101 to 115°]", "C1 and C7": "3 N at 1.33 to 1.36 Å", "C2, C3, C4 and C6": "1 H at 1.08 to 1.09 Å, 1 N at 1.32 to 1.34 Å and 1 C at 1.38 to 1.39 Å (N–C–C 122 to 123°)", "C5 and C8": "1 H at 1.08 Å and 2 C at 1.38 to 1.39 Å (C–C–C 116°)", "N1 and N4": "2 C at 1.34 to 1.36 Å (117 to 118° apart) and 1 Zn at 2.04 Å", "N2 and N6": "2 H at 1.01 to 1.03 Å (119 to 120° apart) and 1 C at 1.33 Å", "N3 and N5": "2 C at 1.32 to 1.35 Å (118° apart)", "H1 and H9": "1 N at 1.03 Å, facing 1 N at 1.89 to 1.93 Å (N–H···N 176 to 177°)", "H2, H4, H5, H6, H7 and H8": "1 C at 1.08 to 1.09 Å", "H3": "1 N at 1.01 Å, facing 1 N at 2.92 Å (N–H···N 133°, beyond van der Waals contact)", "H10": "1 N at 1.01 Å, facing 1 Br at 2.49 Å (N–H···Br 162°)", "Br1 and Br2": "1 Zn at 2.36 to 2.37 Å"}, "lowest_mixture_of_other_formulas": [{"formula": "Zn(NH3)2Br2", "space_group": "Pnma", "share_of_atoms": 0.407, "formation_energy_eV_per_atom": -0.655, "structure_is_by_analogy": true}, {"formula": "C3H6N6", "space_group": "P2_1/c", "share_of_atoms": 0.37, "formation_energy_eV_per_atom": -0.23}, {"formula": "C", "share_of_atoms": 0.222}], "energy_above_that_mixture_meV_per_atom": 152}, "measured": ["The calculation began from the structure of COD 2218227 (Qu et al., Acta Crystallographica E, 2008, doi:10.1107/S1600536808006466)."], "notes_on_the_results": {"notes": ["DFT reaches this structure both by itself and after a learned potential has taken the relaxation's first steps. No distortion of lower symmetry was looked for, except any that an order of spins or orbitals brings, so the crystal may be unstable against one.", "Its volume ends 6% smaller than in the measured structure from which it began. The calculation leaves out thermal and zero-point expansion.", "The strongest bonds, judged by their lengths, form separate ZnC₈N₆H₁₀Br₂ groups, and the shortest contact between those is N–H at 1.89 Å. Between atoms other than H it is N–N at 2.92 Å.", "No moments survive from a start with parallel spins.", "The band gap is indirect, from Γ to the zone-boundary point k = (0, 0.5, 0). The least direct gap lies at the zone-boundary point k = (0, 0.5, 0). Here k is in the reciprocal axes of the conventional cell."]}, "run_times": {"relaxation_and_ground_state": ["The learned potential PET-MAD, first guess at the structure, which DFT may not use (54 atoms): 25 s on 4 vCPUs (AMD EPYC).", "r²SCAN+rVV10 single point, 2 runs (54 atoms, 18 k-points, spin-polarised): 14 to 20 s each on 16 vCPUs (Intel Xeon).", "r²SCAN+rVV10 relaxation, 3 runs (54 atoms): from 32 s (12 k-points, 12 steps) to 60 s (18 k-points, 14 steps) on 16 vCPUs (Intel Xeon), summing to 2.5 min.", "r²SCAN+rVV10 single point with band energies, 2 runs (54 atoms, 24 k-points): 32 s (bands at 68 k-points) and 41 s (bands at 66 k-points) on 16 vCPUs (Intel Xeon).", "Together these used 70 vCPU-minutes."]}}